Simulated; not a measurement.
{"formula": "C13H9CoNO5", "space_group": "Imma", "property": "effective masses", "method": {"name": "r²SCAN+rVV10 without spin–orbit coupling or phonons, as the bare bands' conductivity masses, averaged over each edge's carriers at 300 K", "program": "The DFT code and BoltzTraP2 26.3.1"}, "notes": ["A carrier's mass is the harmonic mean over directions.", "The distance to the next band is the least at one k-point, among the states within 0.1 eV of the edge.", "The masses are averaged over magnetic domains.", "The moments are held in their order, which a real crystal may have lost at 300 K. Another order, even of nearly the same energy, can halve or double a heavy mass.", "Values are capped at 50 mₑ. A heavier mass is only rough, and the interpolation's noise can make it far too light.", "The remaining notes are on the crystal's structure and ground state.", "Without a U, the gap in r²SCAN+rVV10 of a compound with moments on an open d shell can be several times too narrow.", "r²SCAN+rVV10 can choose the wrong magnetic order, or give one to a crystal that really has none."], "caution": "Some of these results are doubtful; see the notes after them.", "values": {"electron_mass_mₑ": 43, "electron_masses_by_direction_mₑ": {"along a": 19, "along b": "over 50", "along c": "over 50"}, "electron_density_of_states_mass_mₑ": 11, "effective_density_of_conduction_states_at_300_K_per_cm3": 8.6e+20, "distance_to_the_next_conduction_band_of_its_spin_eV": 0.01, "hole_mass_mₑ": 11, "hole_masses_by_direction_mₑ": {"along a": 3.8, "along b": "over 50", "along c": "over 50"}, "hole_density_of_states_mass_mₑ": 7.1, "effective_density_of_valence_states_at_300_K_per_cm3": 4.8e+20, "distance_to_the_next_valence_band_of_its_spin_eV": 0.2}, "structure": {"cell": {"a": 7.025, "b": 19.338, "c": 9.093}, "sites": [["N", "4e", 0, 0.25, 0.5105], ["H", "4e", 0, 0.25, 0.9305], ["H", "8h", 0, 0.1445, 0.5115], ["H", "8h", 0, 0.1387, 0.7896], ["H", "16j", 0.1967, 0.061, 0.4544], ["Co", "4c", 0.25, 0.25, 0.25], ["C", "4e", 0, 0.25, 0.8116], ["C", "8h", 0, 0.0688, 0.0484], ["C", "8h", 0, 0.143, 0.0976], ["C", "8h", 0, 0.1891, 0.5823], ["C", "8h", 0, 0.1881, 0.7337], ["C", "16j", 0.1713, 0.034, 0.0243], ["O", "4e", 0, 0.25, 0.3639], ["O", "16j", 0.1599, 0.1714, 0.1144]], "relaxed_in": "r²SCAN+rVV10", "starting_structure": "a measured one from the Crystallography Open Database"}, "ground_state": {"method": "r²SCAN+rVV10", "program": "dft", "energy_above_hull_meV_per_atom": 253, "magnetic_order": "antiferromagnetic"}, "notes_on_the_results": {"notes": ["Electrons: 18.6 mₑ along a, 87 along b and 230 along c, with a harmonic mean of 43.0. Their density-of-states mass, with all bands and valleys, is 10.6 mₑ. At the edge's own wavevector, the next band of its spin lies 0.06 eV higher. Among the states within 0.1 eV of the edge, that vertical distance falls to about 0.01 eV.", "Holes: 3.78 mₑ along a, 1100 along b and 3300 along c, with a harmonic mean of 11.3. Their density-of-states mass, with all bands and valleys, is 7.13 mₑ. At the edge's own wavevector, the next band of its spin lies 0.40 eV lower. Among the states within 0.1 eV of the edge, that vertical distance falls to about 0.20 eV.", "The gap of these bands, 1.40 eV, is well under HSE06's, 3.15, but HSE06 can overstate the gaps of such compounds, so either may be the nearer.", "The magnetic cell is twice as large as the crystal's primitive cell. That folds the bands, so the next band can be the same one, brought from another wavevector.", "The remaining notes are on the crystal's structure and ground state.", "Its volume ends 6% smaller than in the measured structure from which it began.", "In its magnetic order, a distortion shifts atoms by up to 0.03 Å, which is averaged out in the structure that is given."], "on_the_method": {"known_error": "We have no test on magnets or on bands as narrow as its electrons' and holes', whose masses depend strongly on the functional, and whose real carriers often hop as small polarons."}}, "run_times": {"this_property": ["r²SCAN+rVV10 single point with band energies, 7 runs (116 atoms, 40 k-points, spin-polarised): from 46 s (bands at 1 k-point) to 6.8 min (bands at 160 k-points) on 16 vCPUs (AMD EPYC), summing to 28 min.", "BoltzTraP2, band interpolation and Boltzmann transport (116 atoms, 26 bands, 94 irreducible k-points): 5 s on 4 vCPUs (Intel Xeon).", "Together these used 7.4 vCPU-hours."]}}